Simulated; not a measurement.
{"formula": "AgCd2GaSe4", "space_group": "I-42m", "property": "point defect", "of": {"defect": "Co on Ga's site"}, "method": {"name": "HSE06 supercell at one k-point, with the atoms held where r²SCAN+rVV10 left them after a search in PBEsol, and corrected for its size", "program": "VASP 6.6.1, with our DFT code for the band gap and the permittivities, and pydefect 0.10.1 for the correction", "known_error": "Twelve levels of V to Ni in five semiconductors, none an oxide or halide, lay 0.2 eV too near the valence band on average and up to 0.75."}, "notes": ["Charges from +2 to −2 were calculated, in a supercell of 48 atoms whose images lie 11.2 Å apart. There, at one mean-value k-point, away from Γ, VASP relaxed 25 defect structures with PBEsol, and then, with r²SCAN+rVV10, the best at each charge that the defect held. A relaxation stops, often at its first step in the second functional, once it is predicted to gain under 4 meV more in the first or 8 meV in the second, and that gain is counted. One that runs out of steps may have up to 50 meV left. The size correction (after Kumagai and Oba) uses a static permittivity of 10.1 to 10.2 by axis.", "VASP then ran HSE06 on four of the defect's structures and on the perfect cell, with the atoms held. Those are the states that were stable in r²SCAN or might become so, with any other spin that lay lowest in PBEsol but that neither of the two could hold, and the hybrid hasn't tested any other charge. The valence-band top is the perfect cell's highest level, moved by r²SCAN's step from its k-point to the true top, and the gap of 1.4 eV is HSE06's by our DFT code.", "Where Co has a partly filled d or f shell, its levels are less sure, since its structures and spins come from semilocal functionals, and a hybrid too can misplace such a shell.", "An electron that might trap itself beside it wasn't sought. Only the nearest neighbours are listed, so longer bonds may be left out.", "The remaining notes are on the crystal's structure and ground state.", "r²SCAN+rVV10 puts Cu's and Ag's filled d levels too high, so such a compound's gap is typically 0.6 to 1.1 eV too narrow, and can close."], "caution": "Some of these results are doubtful; see the notes after them.", "structure": {"cell": {"a": 6.053, "c": 11.533}, "sites": [["Ag", "2a", 0, 0, 0], ["Cd", "4d", 0, 0.5, 0.25], ["Ga", "2b", 0, 0, 0.5], ["Se", "8i", 0.2334, 0.2334, 0.383]], "relaxed_in": "r²SCAN+rVV10", "starting_structure": "a calculated one from the Alexandria database"}, "values": {"host_band_gap_eV": 1.44, "stable_charges": null, "transition_levels": [{"charges": "+1/0", "above_valence_band_eV": null, "below_conduction_band_eV": null}, {"charges": "0/-1", "above_valence_band_eV": 0.11, "below_conduction_band_eV": 1.33}]}, "ground_state": {"method": "r²SCAN+rVV10", "program": "our DFT code", "energy_above_hull_meV_per_atom": 2, "magnetic_order": "none"}, "notes_on_the_results": {"notes": ["A carrier is widely spread in the hybrid. In so small a cell its exchange with itself and the size correction then make its level too deep, so that isn't settled.", "As the Fermi level rises through the gap, the defect's charge seems to go from +1 to 0, then −1. (+1/0) isn't settled, and came out 0.05 eV above the valence-band top and 1.39 eV below the conduction-band bottom. (0/−1) lies 0.11 eV above the valence-band top and 1.33 eV below the conduction-band bottom.", "Counting from the valence-band top, the study from r²SCAN+rVV10's energies, in the same gap, has (0/−1) at 0.59 eV.", "At a charge of 0, with four unpaired electrons and 76% of the atoms' spin on one Co, it has 4 Se at 2.35 Å, where Ga had 4 Se at 2.41 Å. At a charge of −1, with three unpaired electrons and 92% of the atoms' spin on one Co, it has 4 Se at 2.38 Å, where Ga had 4 Se at 2.41 Å. At a charge of +1, with one unpaired electron and 67% of the atoms' spin on one Co, it has 4 Se at 2.34 Å, where Ga had 4 Se at 2.41 Å.", "At a charge of +1 a carrier has a wide orbital, which in so small a cell gains up to 0.10 eV too much by exchange with itself, so it may be bound that much less."]}, "run_times": {"this_property": ["Our DFT code, r²SCAN single point, 2 runs (8 atoms): 9 s (75 k-points) and 14 s (200 k-points) on 4 vCPUs (AMD EPYC).", "Our DFT code, r²SCAN single point with band energies, 3 runs (8 atoms, 5×5×5 k-mesh): from 10 s (bands at 3 k-points) to 25 s (bands at 70 k-points) on 4 vCPUs (AMD EPYC), summing to 47 s.", "Our DFT code, HSE06 single point with band energies (8 atoms, 75 k-points, bands at 1 k-point): 47 s on 16 vCPUs (AMD EPYC).", "Our DFT code, r²SCAN DFPT Γ-point phonons, permittivity and Born charges with their ground state (8 atoms, 5×5×5 k-mesh, further k-points of its own for the field's response): 67 s on 16 vCPUs (AMD EPYC).", "pydefect, finite-size charge corrections, 31 runs: 2 to 4 s each on 4 vCPUs, summing to 80 s.", "Its runs, timed or not, include those on the perfect crystal, and the semilocal search for the defect's structures."]}}